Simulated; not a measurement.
{"formula": "FeOCl", "space_group": "Pmmn", "property": "the elastic constants, and the bulk, shear and Young's moduli", "method": {"name": "small strains, starting from the crystal as relaxed in LAK", "program": "VASP 6.6.1", "run_in": "LAK", "as_run": ["VASP strained the relaxed crystal, in LAK."], "in_general": "The cell is strained slightly along each independent direction, its atoms are relaxed, and the elastic constants are read from the stresses, in the ground state's own method and magnetic order. The moduli are Hill's means for a dense polycrystal at 0 K. They say how a perfect crystal gives at first, and nothing of when it yields or breaks. Our DFT code, VASP or ABINIT gives the forces and stresses, and our own scripts fit the constants to them. Outside our DFT code they also relax the atoms, and they correct VASP's stress for its cutoff."}, "notes": ["VASP strained the relaxed crystal, in LAK."], "caution": "Some of these results are doubtful; see the notes after them.", "values": {"bulk_modulus_in_GPa": null, "shear_modulus_in_GPa": null, "Young's_modulus_in_GPa": null}, "structure": {"origin_choice": 2, "cell": {"a": 3.362, "b": 3.753, "c": 7.938}, "sites": [["Fe", "2a", 0.25, 0.25, 0.1171], ["O", "2b", 0.25, 0.75, 0.0465], ["Cl", "2b", 0.25, 0.75, 0.669]], "relaxed_in": "LAK", "starting_structure": "a measured one from the Crystallography Open Database"}, "notes_on_the_results": {"notes": ["Stiffness: no reliable result. A strained cell lies 0.3 meV per atom higher than it would if its stress were linear in the strain, so the stresses give no reliable elastic constants. That can happen where a strain lets an open shell's orbitals or spins settle into another state, or where the crystal is near an instability.", "A linear fit to the stresses all the same gives, in GPa, C₁₁ = 155, C₁₂ = 68.8, C₁₃ = 16.0, C₂₂ = 173, C₂₃ = 12.9, C₃₃ = 20.1, C₄₄ = 6.8, C₅₅ = 8.1, C₆₆ = 59.6 (atoms relaxed under strains of about 1%, x along a and y in the plane of a and b, averaged over magnetic domains). Hill's mean of those gives a bulk modulus of 40.1 GPa and a shear modulus of 22.2 GPa. These numbers may be far off, and don't count as results."]}, "run_times": {"this_calculation": ["The learned potential PET-OMat, finite-difference Hessian to precondition DFT's relaxation, 9 runs (12 atoms): 12 to 18 s each on 4 vCPUs (Intel Xeon), summing to 2.2 min.", "VASP, LAK relaxation in a fixed cell for the elastic constants, 8 runs (12 atoms, 90 k-points, spin-polarised): from 12 min (3 steps) to 33 min (5 steps) on 16 vCPUs, summing to 2.7 h.", "VASP, LAK relaxation in a fixed cell for the elastic constants (12 atoms, 90 k-points, spin-polarised, 5 steps): 20 min on 32 vCPUs (AMD EPYC).", "Together these used 53 vCPU-hours."]}}